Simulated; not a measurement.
{"formula": "Ca5(BO3)3F", "space_group": "Cm", "property": "barrier to an ion's migration", "of": {"ion": "Ca", "charge": 2, "mechanism": "vacancy", "path": "the easiest that leads in all three directions"}, "method": {"name": "r²SCAN in a supercell, on paths from nudged elastic bands in the learned potential PET-MAD", "program": "The DFT code, with UPET 0.3.1 and ASE 3.30 for the paths", "known_error": "For doubly charged ions in crystals without moments we have compared only four barriers with measurements, which plain r²SCAN missed by 0.1 to 0.3 eV, three of them too low."}, "notes": ["The barrier is the least energy, above the lowest form of one isolated vacancy, at which the hops that were found join into one network in three directions. The energy to make the vacancy, its binding to other defects, and zero-point motion are left out.", "The supercell has 54 atoms and repeats every 9.4 Å, with the crystal's lattice held. The vacancy is made by removing Ca²⁺, against a uniform background charge, so no polaron goes with it.", "The potential's own figures come from structures that the learned potential PET-MAD relaxed and DFT didn't. The potential was trained on r²SCAN, and has no notion of charge.", "The limiting hop is that of DFT's path, and needn't be the one that sets the potential's own barrier.", "An element's sites are numbered in the order in which the structure lists them.", "The search follows a limited number of forms and hops, and can miss a lower path.", "Fixed settings of the search for hops, unless a run says otherwise: BFGS relaxes the defect's forms to 0.015 eV/Å or for 150 steps, whichever comes first. Each hop is first relaxed halfway along, in up to 5 of the roomiest ways past the atoms in between. Only hops that may bear on a barrier, and a few more, get a band, by one of those ways. Another way gets one only if its middle lies below that band's top, so a lower way can be missed. A band starts with 5 to 9 images between its ends, and has springs of 1 eV/Å² and the improved tangent. FIRE moves it to 0.3 eV/Å or for 25 steps, and then, with its top image climbing and looser limits for the others, to 0.04 eV/Å or for 80 steps. A band that passes a resting place is split there. A top image that hasn't settled is then moved on its own, by BFGS. A hop is given up if its ends relax to other places, if over 0.12 eV/Å is left on its top image, or if an atom jumps over 2.2 Å between images. In a larger cell BFGS relaxes each form and saddle to 0.01 eV/Å or for 110 steps, with a saddle kept from moving along its unstable mode, or along its band if none is found. It counts as lost there if its fastest atom's distance to one of its 4 nearest neighbours changes by over 0.3 Å. Any band still running 120 minutes into the search is stopped, and so is any relaxation at 180 minutes.", "Fixed settings of the denser bands in PET-MAD: up to 12 hops that still have no saddle, and may decide the easiest path or the barrier that was asked for, get such bands from two starts, and keep the lower. Those have 7 to 35 images between their ends, whatever number the run has set, and springs of 5 eV/Å². FIRE moves them whole for up to 250 steps, and only then do their top images climb, by BFGS. They are given up 220 minutes into the search, and in this potential the search's other two limits on time are 180 minutes longer than usual.", "Fixed settings of DFT's correction of a hop: it takes up to 10 quasi-Newton steps, which start from the potential's force constants and move no atom over 0.2 Å. They end once the next is predicted to change the energy by under 0.02 eV, or 0.06 after the last that is allowed, and that change is added. A saddle whose first forces reach 0.15 eV/Å (rms) is also tested by a step off it, if any step is left.", "The remaining notes are on the crystal's structure and ground state.", "The gap in r²SCAN is typically 20 to 30% too narrow, by our tests."], "caution": "Some of these results are doubtful; see the notes after them.", "values": {"barrier_in_all_three_directions_eV": 1.29, "hops_calculated_in_DFT": [{"between": "Ca1 and Ca3", "length_Å": 3.79, "saddle_above_the_lowest_form_eV": 1.24}, {"between": "Ca2 and Ca3", "length_Å": 3.63, "saddle_above_the_lowest_form_eV": 1.29}, {"between": "Ca2 and Ca3", "length_Å": 3.61, "saddle_above_the_lowest_form_eV": 1.37}, {"between": "Ca2 and Ca2", "length_Å": 3.77, "direction": "along b", "saddle_above_the_lowest_form_eV": 1.58}], "energy_above_the_lowest_form_eV": {"Ca1": 0.0, "Ca2": 0.0, "Ca3": 0.04}, "neighbours_of_the_moving_ion": {"at_the_limiting_saddle": "3 O at 2.12 to 2.31 Å, 2 more O at 2.59 to 2.77 Å and 3 B at 2.84 to 3.24 Å", "nearest_other_atom_there": "Ca at 3.30 Å", "nearest_O_there_had_they_not_moved": "1.54 to 2.62 Å", "nearest_O_when_it_is_on_its_lattice_site": "6 at 2.33 to 2.54 Å"}, "by_the_learned_potential_alone": {"barrier_in_all_three_directions_without_size_correction_eV": null, "energies_along_the_limiting_hop_without_size_correction_eV": [0.15, 0.16, 0.19, 0.22, 0.26, 0.33, 0.46, 0.67, 0.92, 1.13, 1.23, 1.27, 1.29, 1.3, 1.32, 1.33, 1.23, 1.06, 0.85, 0.65, 0.46, 0.31, 0.19, 0.11, 0.05, 0.01, 0.0], "limiting_hop_bows_by_Å": 0.5}}, "structure": {"cell": {"a": 8.122, "b": 16.041, "c": 3.534, "beta": 100.77}, "sites": [["Ca", "2a", 0, 0, 0], ["Ca", "4b", 0.112, 0.3824, 0.2933], ["Ca", "4b", 0.235, 0.1783, 0.6357], ["B", "2a", 0.3542, 0, 0.6758], ["B", "4b", 0.4194, 0.304, 0.0495], ["O", "2a", 0.1822, 0, 0.5869], ["O", "4b", 0.0569, 0.1453, 0.06], ["O", "4b", 0.2639, 0.3272, 0.8476], ["O", "4b", 0.4321, 0.2282, 0.2368], ["O", "4b", 0.4413, 0.0742, 0.7212], ["F", "2a", 0.7952, 0, 0.3928]], "relaxed_in": "r²SCAN", "starting_structure": "a measured one from the Crystallography Open Database"}, "ground_state": {"method": "r²SCAN", "program": "dft", "energy_above_hull_meV_per_atom": 4, "magnetic_order": "none"}, "notes_on_the_results": {"notes": ["As the potential relaxes it in this supercell, without DFT, the vacancy is lowest at Ca3. It is 0.15 eV higher at Ca2 and 0.24 eV higher at Ca1.", "The potential's figures are counted from its own lowest form, which it puts 0.24 eV below the one that is lowest in r²SCAN.", "The path also needs 2 other kinds of hop, with lower saddles, which this calculation left to the potential.", "The barrier isn't corrected for the strain between the defect and its periodic copies, which is often worth 0.1 eV. The potential's correction, from a cell of 324 atoms (16.1 Å), wasn't applied, since the potential misses r²SCAN's energy for a form or saddle here by over 0.2 eV. By a sum over point charges, the charge's interaction with its copies makes the barrier too high by about 1.2 eV divided by the static permittivity, which wasn't calculated.", "On the potential's vacancy and saddle, r²SCAN found forces of 0.26 eV/Å (rms). Relaxing them in r²SCAN moved atoms by up to 0.17 Å. That took 1 step for the vacancy and 2 steps for the saddle.", "Of 17 candidate hops, the potential has a finished band for 10. With no correction for the cell's size, it has the limiting hop's top at 1.33 eV. The lowest hops that this calculation left to the potential are one from Ca2 to Ca3, of 3.57 Å, with its top at 0.62 eV; one from Ca3 to Ca3, of 3.53 Å along c, at 0.83 eV; one from Ca1 to Ca1, of 3.53 Å along c, at 1.50 eV. Those with no finished band include one from Ca2 to Ca1, of 4.10 Å, whose roughly relaxed middle lies at 1.89 eV.", "The easiest path, which crosses the crystal along c, takes 0.82 eV, by a calculation that rests partly on structures which only the potential relaxed.", "The potential's own barrier has no value, since the vacancy's forms shift against each other by 0.28 eV between supercells of 54 and 324 atoms. Taken as they stand, its energies give 1.40 eV in this supercell.", "In the supercell the potential has 0.83 eV for the saddle that limits its own easiest path, and on the same structures, with no atom moved, a second potential, PET-OMat, has 0.74 eV."]}, "run_times": {"this_property": ["The learned potential PET-MAD, relaxations and nudged elastic bands for a vacancy's hops, then single points of the smaller cell in PET-OMat (53 atoms, at least 10 paths, minima and saddles relaxed again with 323 atoms): 38 min on 16 vCPUs (AMD EPYC).", "The learned potential PET-MAD, finite-difference Hessian to precondition DFT's steps, 7 runs (53 atoms): 29 to 32 s each on 4 vCPUs (Intel Xeon), summing to 3.6 min.", "r²SCAN single point, 25 runs (53 atoms, 1 k-point, charged cell): 12 to 17 s each on 4 vCPUs (AMD EPYC), summing to 6.0 min.", "Together these used 11 vCPU-hours."]}}